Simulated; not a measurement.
{"formula": "Sm3GaO6", "space_group": "Cmc2_1", "property": "refractive index and optical absorption", "method": {"name": "r²SCAN by independent particles, moved to HSE06's gap, without excitons, local fields, phonons or spin–orbit coupling", "program": "our DFT code"}, "notes": ["The 4f electrons of Sm are held in the core, so every transition from or to them is missing, and the real crystal can absorb light below these onsets.", "The remaining notes are on the crystal's structure and ground state.", "Sm is calculated as trivalent, with its 4f electrons held in the core, so their moment and levels are left out. Its PAW file is pslibrary's, regenerated with an added f projector that was set by agreement with VASP.", "Sm's empty 4f level may really lie below the conduction band, and narrow the gap.", "The gap in r²SCAN is usually too narrow, unless a real 4f level lies inside it."], "values": {"refractive_index_at_long_wavelengths": 1.94, "electronic_permittivity": 3.75, "refractive_index_at_589_nm": 1.97, "refractive_index_at_589_nm_by_polarisation": {"along a": 1.96, "along b": 1.96, "along c": 1.98}, "birefringence_at_long_wavelengths": 0.026, "birefringence_at_589_nm": 0.027, "abbe_number": 44, "onset_of_direct_absorption_at_1_per_μm_eV": 5.56, "onset_above_band_gap_eV": 0.24, "onset_of_direct_absorption_at_10_per_μm_eV": 6.12, "direct_absorption_at_589_nm_per_μm": 0, "efficiency_of_an_ideal_solar_cell_0.5_μm_thick_by_direct_absorption_percent": 0.0}, "structure": {"cell": {"a": 9.072, "b": 11.37, "c": 5.527}, "sites": [["Sm", "4a", 0, 0.1034, 0], ["Sm", "8b", 0.1928, 0.3942, 0.0454], ["Ga", "4a", 0, 0.3077, 0.5782], ["O", "4a", 0, 0.2845, 0.2488], ["O", "4a", 0, 0.4591, 0.7121], ["O", "8b", 0.1554, 0.2386, 0.7489], ["O", "8b", 0.1597, 0.0142, 0.2742]], "relaxed_in": "r²SCAN", "starting_structure": "a measured one from the Crystallography Open Database"}, "ground_state": {"method": "r²SCAN", "program": "our DFT code", "energy_above_hull_meV_per_atom": 0, "magnetic_order_without_4f_moments": "none"}, "notes_on_the_results": {"notes": ["Every transition is moved up by 1.00 eV, which makes the least direct gap 5.47 eV, as in HSE06. The band gap in HSE06 is 5.31 eV, and without phonons nothing is absorbed between the two.", "The transition across r²SCAN's least direct gap, at Γ, is allowed: its Kane energy 2|p|²/m is 1.19 eV, as a mean over polarisations (0.00 along a, 0.00 along b and 3.6 along c).", "Some polarisation reaches 1 per μm at 5.48 eV, and at 5.65 eV all of them do, a spread of 0.16 eV. By axis, it is first reached at 5.59 eV along a, 5.65 eV along b and 5.48 eV along c.", "Up to 12 eV, the mean ε₂, smoothed, has a peak of 5.9 at 10.3 eV.", "The onsets share the error of HSE06's gap. In our tests on crystals other than halides to which it gave 4 to 6 eV, HSE06 missed 14 measured band gaps by 0.4 eV on average, nearly always too narrow, and 28 edges of absorption by as much, either way."], "on_the_method": {"known_error": "We have no test with 4f electrons held in the core, and in our tests on 54 other crystals with direct gaps over 1.2 eV, it missed the refractive index measured below the gap by 3% on average."}}, "run_times": {"this_property": ["Our DFT code, HSE06 single point (20 atoms, 16 k-points): 39 s on 16 vCPUs (AMD EPYC).", "Our DFT code, r²SCAN single point with independent-particle optics, 2 runs (20 atoms, 54 k-points): 60 s (1 k-point for the optics, 65 empty bands) and 8.7 min (91 empty bands) on 4 vCPUs (AMD EPYC).", "Together these used 49 vCPU-minutes."]}}